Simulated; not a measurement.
{"formula": "SrNi2F8", "space_group": "C2", "property": "magnetic ground state among collinear orders", "method": {"name": "r²SCAN+U (U = 2.4 eV on Ni)", "program": "dft", "known_error": "On oxides and halides with a U in our tests, it told rightly whether a magnet has a net moment or is an antiferromagnet in 158 of 184, missed measured ordered moments by 0.3 μB on average, and gave an order to 10 of 11 that really have none. Its competing phases and elements may have used one too. Put on one zero, their energies agreed within 0.13 meV per atom in nine of ten, but about one magnetic run in fifty ended in another state."}, "notes": ["The moments are spins alone, and a site's is that within a sphere whose radius is about 0.4 of its atom's shortest bond.", "A label such as F1 counts that element's sites, in the structure's order.", "In our tests on five chlorides and bromides, the gap in r²SCAN with a U was up to 1.5 eV too narrow. We have tested no fluoride, whose gap may be several eV too narrow."], "caution": "Some of these results are doubtful; see the notes after them.", "values": {"magnetic_order": "ferromagnetic", "kind_of_order_is_decided_in_this_method": false, "net_moment_μB_per_formula_unit": 2.0, "magnetisation_T": 0.17, "site_moments_μB": {"Ni": 0.97, "F1": -0.04, "F2": -0.06, "F3": 0.03, "F4": 0.04}, "list_of_orders": [{"order": "parallel spins", "energy_meV_per_magnetic_atom": 0}, {"order": "spins opposed in none of the Ni–Ni pairs at 3.52 Å, none at 3.56 Å and all at 5.64 Å", "energy_meV_per_magnetic_atom": 0.1}, {"order": "spins opposed in 1/4 of the Ni–Ni pairs at 3.52 Å, 1/4 at 3.56 Å and none at 5.64 Å", "energy_meV_per_magnetic_atom": 3.3}, {"order": "spins opposed in none of the Ni–Ni pairs at 3.52 Å, all at 3.56 Å and none at 5.64 Å", "energy_meV_per_magnetic_atom": 5.7}, {"order": "spins opposed in all of the Ni–Ni pairs at 3.52 Å, none at 3.56 Å and all at 5.64 Å", "energy_meV_per_magnetic_atom": 6.3}]}, "structure": {"cell": {"a": 11.849, "b": 4.778, "c": 5.237, "beta": 108.34}, "sites": [["Sr", "2a", 0, 0, 0], ["Ni", "4c", 0.2487, 0.0793, 0.7465], ["F", "4c", 0.1036, 0.4534, 0.1966], ["F", "4c", 0.1036, 0.2079, 0.699], ["F", "4c", 0.1931, 0.7608, 0.9262], ["F", "4c", 0.1936, 0.9133, 0.4111]], "relaxed_in": "r²SCAN+U (U = 2.4 eV on Ni)", "starting_structure": "a calculated one from the Open Quantum Materials Database"}, "ground_state": {"method": "r²SCAN+U", "program": "dft", "energy_above_hull_meV_per_atom": 38}, "notes_on_the_results": {"notes": ["By their coarse meshes of k-points, the list's energies can be several meV off.", "The magnetic order is undecided, since the lowest states are too close to rank with confidence. One of them has opposed spins and no net moment, and the values are for another.", "This is the lowest state found from 11 collinear starts. The list's distances and energies, per Ni, are from rougher runs with fewer k-points, on the structure relaxed from parallel spins. With the full k-points, and relaxed only where that promised a gain, the best other state lies 0.1 meV per Ni higher. The gap depends on the order: in r²SCAN+U and on the same k-points, another state, with opposed spins and no net moment, has a gap that is 0.15 eV wider. The list leaves out further states, from +5.8 up.", "The electrons with a U may settle in several states, and this is the lowest that a search found in this cell. A run that starts from free atoms' orbitals, with high parallel spins, ends instead in another insulating state with moments of 2.2 μB. That lies 73 meV per atom above the lowest state that a search of the orbitals finds, with both on a starting guess that a learned potential had relaxed and DFT hadn't."]}}